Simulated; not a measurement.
{"formula": "LaAu2Al4", "space_group": "Pnma", "property": "Bader charges", "method": {"name": "r²SCAN, with Bader's analysis of the density", "program": "our DFT code", "known_error": "In our tests on over 100 crystals, our DFT code's and VASP's mean charges of an element differed by 0.01 e in the median, and by about 0.3 e at most, in perchlorates, where our DFT code's match a calculation with all the electrons."}, "notes": ["Sites are numbered by element in the order of the structure's list, and are given only where an element's atoms differ by 0.05 e or more.", "A Bader charge is not an oxidation state: in a salt it's usually smaller, and in an alloy it also counts how the atoms share the space.", "Our own script averages the atoms' charges, and gives any maximum of the density on a bond between two like atoms of a non-metal or metalloid to those atoms.", "Electrons between the atoms, as in an electride, count as an atom's unless the density has a maximum there.", "The values leave out spin–orbit coupling."], "values": {"mean_charges_e": {"La": 1.31, "Au": -3.26, "Al": 1.3}, "charges_of_unlike_sites_e": {"Au1": -3.38, "Au2": -3.15, "Al1": 1.65, "Al2": 1.13, "Al3": 1.51, "Al4": 0.92}, "mean_basin_volumes_Å3": {"La": 21.4, "Au": 34.4, "Al": 10.8}}, "structure": {"cell": {"a": 17.45, "b": 4.423, "c": 6.913}, "sites": [["La", "4c", 0.1379, 0.25, 0.0074], ["Au", "4c", 0.2158, 0.25, 0.5264], ["Au", "4c", 0.4642, 0.25, 0.7518], ["Al", "4c", 0.0681, 0.25, 0.4796], ["Al", "4c", 0.3087, 0.25, 0.2218], ["Al", "4c", 0.316, 0.25, 0.826], ["Al", "4c", 0.4649, 0.25, 0.3352]], "relaxed_in": "r²SCAN", "starting_structure": "a calculated one from the Alexandria database"}, "ground_state": {"method": "r²SCAN", "program": "our DFT code", "energy_above_hull_meV_per_atom": 53, "magnetic_order": "none"}, "run_times": {"this_property": ["Our DFT code, r²SCAN single point with Bader charges (28 atoms, 160 k-points): 45 s on 16 vCPUs (Intel Xeon)."]}}